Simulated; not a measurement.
{"formula": "K4Ru(NO2)6", "space_group": "R-3", "property": "Seebeck coefficient against doping and temperature", "of": {"carriers": "holes"}, "method": {"name": "Boltzmann equation at a constant relaxation time, on HSE06's bands with spin–orbit coupling, as our own script fitted them to its levels and r²SCAN's", "program": "The DFT code and BoltzTraP2 26.3.1", "known_error": "In our only tests with gaps over 1 eV in r²SCAN, on three oxides and TiCoSb, whose gaps reach 2.2 eV, it fell short of all 14 measured coefficients, typically by a third."}, "notes": ["BoltzTraP2 interpolated the bands from 19 k-points that symmetry leaves distinct, and misses further points near the edges by about 3 meV.", "Each mass is that of one parabolic band with as many holes and the same conductivity or Seebeck coefficient.", "The values without an axis are for grains of all orientations side by side.", "While one sign of carrier conducts, the coefficient depends on how the relaxation time changes with energy, and not on its length. The second set of values has scattering in proportion to the density of states, which in doped crystals missed measurements by more, nearly always falling short, and sometimes had the wrong sign.", "Doping only moves the Fermi level in the static crystal's bands, which is crude at 10²¹ per cm³. Phonon drag and polarons are left out, and whether the crystal can be so doped or so heated isn't calculated.", "The remaining notes are on the crystal's structure and ground state.", "The gap in r²SCAN is typically 20 to 30% too narrow, by our tests."], "caution": "Some of these results are doubtful; see the notes after them.", "values": {"net_doping_per_cm3": [1e+18, 1e+19, 1e+20, 1e+21], "seebeck_coefficient_microvolt_per_K": {"300 K": [728, 529, 330, 119], "600 K": [760, 562, 363, 159], "900 K": [809, 611, 413, 218]}, "seebeck_coefficient_with_scattering_by_density_of_states_microvolt_per_K": {"300 K": [703, 504, 305, 98], "600 K": [753, 555, 357, 157], "900 K": [822, 626, 428, 240]}, "seebeck_coefficient_by_axis_microvolt_per_K": {"a": {"300 K": [729, 531, 331, 120], "600 K": [761, 563, 364, 160], "900 K": [808, 611, 413, 218]}, "c": {"300 K": [711, 513, 314, 104], "600 K": [748, 550, 351, 146], "900 K": [812, 614, 416, 225]}}, "conductivity_over_relaxation_time_1e18_per_ohm_m_s": {"300 K": [0.00043, 0.0043, 0.042, 0.33], "600 K": [0.0002, 0.002, 0.02, 0.17], "900 K": [0.00014, 0.0014, 0.014, 0.12]}, "conductivity_over_relaxation_time_by_axis_1e18_per_ohm_m_s": {"a": {"300 K": [0.00059, 0.0058, 0.057, 0.45], "600 K": [0.00028, 0.0028, 0.028, 0.23], "900 K": [0.00019, 0.0019, 0.019, 0.17]}, "c": {"300 K": [0.00011, 0.0011, 0.011, 0.078], "600 K": [4.8e-05, 0.00048, 0.0047, 0.038], "900 K": [3.2e-05, 0.00032, 0.0031, 0.027]}}, "fermi_level_below_the_valence_band_top_eV": {"300 K": [-0.19, -0.13, -0.07, -0.01], "600 K": [-0.42, -0.3, -0.18, -0.05], "900 K": [-0.65, -0.47, -0.29, -0.1]}, "conductivity_mass_in_electron_masses": {"300 K": [66, 66, 68, 86], "600 K": [140, 140, 140, 170], "900 K": [200, 200, 200, 230]}, "seebeck_mass_in_electron_masses": {"300 K": [6.1, 6.1, 6.0, 4.4], "600 K": [3.9, 4.0, 3.9, 3.3], "900 K": [3.8, 3.8, 3.8, 3.7]}, "highest_power_factor_over_relaxation_time_1e10_W_per_m_K2_s": {"300 K": 0.66, "600 K": 0.46, "900 K": 0.58}, "doping_at_that_power_factor_per_cm3": {"300 K": 4e+20, "600 K": 6e+20, "900 K": 1e+21}, "seebeck_coefficient_at_that_power_factor_microvolt_per_K": {"300 K": 203, "600 K": 204, "900 K": 218}, "gap_of_these_bands_eV": 3.95}, "structure": {"cell": {"a": 7.41, "c": 22.289}, "sites": [["K", "6c", 0, 0, 0.1908], ["K", "6c", 0, 0, 0.38], ["Ru", "3a", 0, 0, 0], ["N", "18f", 0.0764, 0.5436, 0.6123], ["O", "18f", 0.0272, 0.7623, 0.7139], ["O", "18f", 0.0218, 0.7501, 0.9028]], "relaxed_in": "r²SCAN", "starting_structure": "a measured one from the Crystallography Open Database"}, "ground_state": {"method": "r²SCAN", "program": "dft", "energy_above_hull_meV_per_atom": 97, "magnetic_order": "none"}, "notes_on_the_results": {"notes": ["The holes are so heavy that they may hop rather than move in bands, which the calculation assumes.", "The bands are r²SCAN's, corrected by a fit to HSE06's own levels at 22 k-points. Near the edges the fit misses a point that is left out of it by about 2 meV, on average.", "The bands have a gap of 3.95 eV, against a gap of 2.71 eV in r²SCAN with spin–orbit coupling.", "Within 0.3 eV of their top, the valence bands have maxima at the zone-boundary point k = (0, 0, 1.5) (one valley), at the zone-boundary point k = (0, 0, 1.5) (one valley, 0.17 eV lower) and at the zone-boundary point k = (0, 0, 1.5) (one valley, 0.21 eV lower). Here k is in the reciprocal axes of the conventional cell. Valleys with a barrier of under 15 meV between them count as one.", "The highest power factor is sought among the dopings of 10¹⁷ to 10²¹ per cm³ that give the coefficient the carriers' own sign, and leave the Fermi level within 0.5 eV of the gap. At 900 K it is still rising at one of those limits."]}, "run_times": {"this_property": ["r²SCAN+SOC single point with band energies, 3 runs (23 atoms, 25 k-points): from 12 s (bands at 4 k-points) to 22 s (bands at 40 k-points) on 16 vCPUs (AMD EPYC), summing to 49 s.", "Gaussian-process model of a hybrid's correction to the bands, 2 runs: 1 s each on 4 vCPUs (AMD EPYC).", "HSE06+SOC single point with band energies, 2 runs (23 atoms, 16 k-points, bands at 9 k-points, light settings): 85 to 94 s each on 32 vCPUs (AMD EPYC).", "BoltzTraP2, band interpolation and Boltzmann transport (23 atoms, 12 bands, 19 irreducible k-points): 5 s on 4 vCPUs (AMD EPYC).", "BoltzTraP2, band interpolation and search for valleys (23 atoms, 12 bands, 19 irreducible k-points): 2 s on 4 vCPUs (AMD EPYC).", "Together these used 1.8 vCPU-hours."]}}